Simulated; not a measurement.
{"formula": "PbZr3O7", "space_group": "P2_1/m", "property": "band gap under pressure", "method": {"name": "r²SCAN, from cells of slightly less and more volume with the shape and atoms relaxed, at 0 K", "program": "dft", "known_error": "In our tests of r²SCAN on nine mostly stiff crystals without moments, the gap's dE/d ln V was on average 1.0 eV from the measured one and its dE/dP 7 meV per GPa, though a soft crystal's error per GPa can be many times that."}, "notes": ["The slopes leave out spin–orbit coupling, which can change them.", "The remaining notes are on the crystal's structure and ground state.", "The gap in r²SCAN is typically 20 to 30% too narrow, by our tests.", "With spin–orbit coupling a gap in r²SCAN is usually too narrow, so it needn't be nearer the real one than the gap without."], "caution": "Some of these results are doubtful; see the notes after them.", "structure": {"cell": {"a": 7.059, "b": 4.005, "c": 11.647, "beta": 97.64}, "sites": [["Pb", "2e", 0.0164, 0.25, 0.3705], ["Zr", "2e", 0.3125, 0.25, 0.9318], ["Zr", "2e", 0.4498, 0.25, 0.6061], ["Zr", "2e", 0.7623, 0.25, 0.8429], ["O", "2e", 0.0509, 0.25, 0.8592], ["O", "2e", 0.1561, 0.25, 0.5575], ["O", "2e", 0.2455, 0.25, 0.1087], ["O", "2e", 0.4475, 0.25, 0.7863], ["O", "2e", 0.5294, 0.25, 0.4312], ["O", "2e", 0.6391, 0.25, 0.0162], ["O", "2e", 0.7484, 0.25, 0.6712]], "relaxed_in": "r²SCAN", "starting_structure": "a guess, made by putting other elements into another crystal's structure, and relaxing or resizing it with learned potentials"}, "values": {"gap_slope_with_pressure_meV_per_GPa": 4.7, "gap_slope_with_log_volume_eV": -0.62, "least_direct_gap_slope_with_log_volume_eV": -1.46, "hydrostatic_bulk_modulus_GPa": 132}, "ground_state": {"method": "r²SCAN", "program": "dft", "energy_above_hull_meV_per_atom": 58, "band_gap_eV": 3.54, "band_gap_with_spin_orbit_eV": 3.24, "magnetic_order": "none"}, "notes_on_the_results": {"notes": ["With 2% less and more volume (steps of 0.02 in ln V), and the shape and atoms relaxed, the pressure changes by +2.73 and −2.56 GPa, which is a bulk modulus of 132 GPa. Each 1% of volume changes a by 0.35%, b by 0.22% and c by 0.44%, and the angles too.", "The r²SCAN gap changes by +10 meV when squeezed and by −14 meV when stretched, so dE/d ln V is −0.62 eV and dE/dP is 4.7 meV per GPa.", "The least direct gap changes by +27 meV when squeezed and by −31 meV when stretched, so its dE/d ln V is −1.46 eV and its dE/dP is 11.0 meV per GPa.", "Its elastic constants didn't settle whether the structure is mechanically stable, and these results are for it with its symmetry kept.", "A slope of under 1 eV in the volume is within the method's error, so even its sign is unsure."]}, "run_times": {"this_property": ["r²SCAN relaxation in a fixed cell, 7 runs (22 atoms, 140 k-points): from 11 s (1 step) to 43 s (7 steps) on 16 vCPUs (AMD EPYC), summing to 3.9 min.", "r²SCAN single point with band energies, 3 runs (22 atoms, 30 k-points): from 9 s (bands at 47 k-points) to 13 s (bands at 48 k-points) on 16 vCPUs (AMD EPYC), summing to 34 s.", "Together these used 72 vCPU-minutes."]}}